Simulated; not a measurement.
{"formula": "KGaH3BP2O10", "space_group": "C2/c", "property": "orbital make-up of the electronic states", "method": {"name": "r²SCAN, with Löwdin's projections of the states", "program": "our DFT code", "known_error": "In our tests on 61 crystals, our DFT code and VASP agreed within 0.05 eV on a centre and 1 point on a share nine times in ten, but another choice of orbitals often changes a share by 10 to 60% of itself, and typically moves a centre by 0.1 eV, or by 0.3 for an early metal's d and 0.7 for a metal's p."}, "notes": ["Our DFT code projects the states on free atoms' orbitals, made orthogonal by Löwdin's method, and our own script averages over energy, so counts and shares are approximate.", "A shell's centre is the mean energy of the middle 80% of its filled states, over all its element's atoms, and its marks are the means around their 10% and 90% points. Its count includes its share of the bonds, so a formally empty shell has one too.", "What a shell has below the lowest energy that is counted, as in the 2s bands of N, O and F, is left out, so its count can be short.", "Energies are from the valence-band top, and states are counted down to −12 eV, or −17 for K 3p and Ga 4s. A shell may have gaps between its marks, so its centre is a mean and needn't be a level. Weight in a distant band can pull a mark far out, and the centre too.", "The shares of the highest filled and the lowest empty state are means over any states that are degenerate with them. Those within 0.3 eV can differ, since a flatter band nearby can outweigh that state.", "The remaining notes are on the crystal's structure and ground state.", "The gap in r²SCAN is typically 20 to 30% too narrow, by our tests."], "caution": "Some of these results are doubtful; see the notes after them.", "structure": {"cell": {"a": 10.845, "b": 8.169, "c": 9.292, "beta": 116.41}, "sites": [["K", "4e", 0, 0.1313, 0.25], ["Ga", "4c", 0.25, 0.25, 0], ["H", "4d", 0.25, 0.25, 0.5], ["H", "8f", -0.0055, 0.3064, 0.9235], ["B", "4e", 0, 0.5432, 0.25], ["P", "8f", 0.2356, 0.0659, 0.6862], ["O", "8f", 0.063, 0.3559, 0.8966], ["O", "8f", 0.1044, 0.4357, 0.2424], ["O", "8f", 0.1778, 0.0987, 0.1053], ["O", "8f", 0.1812, 0.2085, 0.5651], ["O", "8f", 0.1938, 0.0948, 0.82]], "relaxed_in": "r²SCAN", "starting_structure": "a measured one from the Crystallography Open Database"}, "values": {"filled_shells": {"K 3p": {"electrons_per_atom": 6.0, "centre_eV": -10.42, "lower_mark_eV": -10.5, "upper_mark_eV": -10.3}, "Ga 4s": {"electrons_per_atom": 0.5, "centre_eV": -7.17, "lower_mark_eV": -8.8, "upper_mark_eV": -4.1}, "Ga 4p": {"electrons_per_atom": 0.8, "centre_eV": -4.88, "lower_mark_eV": -7.1, "upper_mark_eV": -2.3}, "H 1s": {"electrons_per_atom": 0.4, "centre_eV": -6.83, "lower_mark_eV": -8.5, "upper_mark_eV": -3.6}, "B 2p": {"electrons_per_atom": 1.1, "centre_eV": -6.4, "lower_mark_eV": -8.5, "upper_mark_eV": -3.2}, "P 3p": {"electrons_per_atom": 1.1, "centre_eV": -5.1, "lower_mark_eV": -7.9, "upper_mark_eV": -2.4}, "O 2p": {"electrons_per_atom": 5.0, "centre_eV": -2.94, "lower_mark_eV": -7.4, "upper_mark_eV": -0.5}}, "shares_within_0.3_eV_of_the_valence_band_top_percent": {"O 2p": 98, "the rest": 1}, "shares_within_0.3_eV_of_the_conduction_band_bottom_percent": {"Ga 4s": 28, "H 1s": 7, "O 2p": 6, "P 3p": 3, "Ga 4p": 1, "the rest": 55}, "shares_of_the_highest_filled_state_percent": {"O 2p": 98, "the rest": 1}, "shares_of_the_lowest_empty_state_percent": {"Ga 4s": 26, "H 1s": 7, "O 2p": 4, "P 3p": 3, "the rest": 60}}, "ground_state": {"method": "r²SCAN", "program": "our DFT code", "energy_above_hull_meV_per_atom": 0, "magnetic_order": "none"}, "notes_on_the_results": {"notes": ["The highest energy at which K 3p holds most of the states is −10.33 eV, and the next band begins 0.45 eV above that.", "The rest of the states lies in shells that aren't named, such as most elements' outer s, or in no orbital, as between the atoms. At the conduction-band bottom it is so large that the named shells are a poor description. Most metals' empty p shells aren't projected on, so their neighbours' counts and shares take in part of that weight."]}, "run_times": {"this_property": ["Our DFT code, r²SCAN single point with density of states (36 atoms, 48 k-points, 567-point k-mesh for the density of states): 55 s on 16 vCPUs (AMD EPYC)."]}}